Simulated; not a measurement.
{"formula": "CoTeO4", "space_group": "P2/m", "property": "a calculation that gave no result", "of": {"calculation": "the peeling of one layer"}, "method": {"name": "the peeling of one layer, for the crystal as relaxed in r²SCAN+U+rVV10 (U = 2.3 eV on Co)", "program": "The DFT code for the ground state"}, "notes": ["The remaining notes are on the crystal's structure and ground state.", "In our tests on oxides, the gap in r²SCAN with a U missed measured ones by 0.5 eV on average, and was about as often too wide as too narrow.", "r²SCAN+U+rVV10 can choose the wrong magnetic order, or give one to a crystal that really has none."], "caution": "Some of these results are doubtful; see the notes after them.", "structure": {"cell": {"a": 4.703, "b": 3.059, "c": 5.464, "beta": 113.61}, "sites": [["Co", "1a", 0, 0, 0], ["Te", "1f", 0, 0.5, 0.5], ["O", "2m", 0.2501, 0, 0.7181], ["O", "2n", 0.197, 0.5, 0.2611]], "relaxed_in": "r²SCAN+U+rVV10 (U = 2.3 eV on Co)", "starting_structure": "a calculated one from the Alexandria database"}, "ground_state": {"method": "r²SCAN+U+rVV10", "program": "dft", "energy_above_hull_meV_per_atom": 154, "magnetic_order": "antiferromagnetic"}, "notes_on_the_results": {"notes": ["Those differ slightly, which adds to the error of any difference between the runs, and can by itself fail a check.", "One of the crystal's layers was to be taken out into vacuum, but the free layer's band gap or moments differ so much from the crystal's that its magnetic electrons may have settled in another state, so the two energies aren't compared.", "The remaining notes are on the crystal's structure and ground state.", "The crystal lies 154 meV per atom above another structure of this formula, one from the Materials Project in space group P2_1/c."]}, "run_times": {"this_calculation": ["r²SCAN+U+rVV10 single point (12 atoms, 168 k-points, spin-polarised): 9 s on 16 vCPUs (AMD EPYC).", "r²SCAN+U+rVV10 single point (12 atoms, 24 k-points, spin-polarised, cell with vacuum): 38 s on 4 vCPUs (AMD EPYC).", "r²SCAN+U+rVV10 single point (12 atoms, 24 k-points, spin-polarised, cell with vacuum): 61 s on 16 vCPUs (AMD EPYC).", "Together these used 21 vCPU-minutes."]}}